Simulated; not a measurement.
{"formula": "La2RuAuC", "space_group": "P4/mmm", "property": "optical response and colour of a metal", "method": {"name": "r²SCAN", "program": "dft", "known_error": "In our tests on 21 metals, its reflectance near 633 nm missed the measured one by 4 percentage points in the median, but by 19 to 28 in copper, TiN and AuAl₂, and in an earlier test by 38 in VN."}, "notes": ["The spectrum is that of independent particles, without local fields or spin–orbit coupling. The free electrons' damping isn't calculated, but taken as 0.1 eV. The transitions between bands are smeared by 0.1 eV, and their lifetimes, which would smooth peaks and dips, are left out.", "A reflectance is a flat surface's at normal incidence, and the colour is that of its mirror reflection in daylight. They and ε are means over polarisations. The film is free-standing and has that mean ε, and the sunlight is AM1.5G. The sphere is far smaller than the wavelength, and a value for a range is a mean over photon energy.", "r²SCAN puts the filled d bands of Au too high, so any transitions from them begin too low, in a true metal by some tenths of an eV. r²SCAN misplaces the f levels of La, so the transitions from or to them are unreliable.", "The lowest plasmon is taken as the first energy at which ε₁ rises through zero with an ε₂ under 2, or under 5 if that zero is sharp. The strongest peak of energy loss can lie far higher. Over 8 eV ε₁ often grazes zero, so the plasmon can be many eV wide, and another zero could have counted. Its energy hasn't been tested against measurement."], "values": {"unscreened_plasma_energy_of_free_electrons_eV": 4.65, "least_unscreened_plasma_energy_over_polarisations_eV": 3.96, "polarisation_of_plasmon_and_onset": "along c", "lowest_plasmon_eV": 8.09, "interband_onset_eV": null, "reflectance_percent": {"450 nm": 45, "550 nm": 56, "633 nm": 57, "650 nm": 57}, "permittivity_at_633_nm": {"ε1": -4.7, "ε2": 18}, "interband_ε2": {"0.5 eV": 7.9, "0.75 eV": 12, "1 eV": 20, "1.25 eV": 28, "1.5 eV": 28, "2 eV": 17, "3 eV": 7.2, "5 eV": 7.8}, "plasmonic_quality_−ε1/ε2_at_633_nm": 0.26, "colour_CIELAB": {"L*": 80, "a*": -1, "b*": 10, "C*": 10}, "sunlight_absorbed_by_an_opaque_piece_percent": 44, "daylight_through_a_10_nm_film_percent": 33, "width_of_hyperbolic_range_eV": 0.0, "absorption_of_a_small_sphere_in_water_um2_per_um3": {"400 to 700 nm": 25, "700 to 1350 nm": 4.9}, "mean_interband_ε2_from_800_to_2500_nm": 20}, "structure": {"cell": {"a": 5.342, "c": 3.885}, "sites": [["La", "2e", 0, 0.5, 0.5], ["Ru", "1a", 0, 0, 0], ["Au", "1c", 0.5, 0.5, 0], ["C", "1b", 0, 0, 0.5]], "relaxed_in": "r²SCAN", "starting_structure": "a calculated one from the Alexandria database"}, "ground_state": {"method": "r²SCAN", "program": "dft", "energy_above_hull_meV_per_atom": 27, "magnetic_order": "none"}, "notes_on_the_results": {"notes": ["The free electrons' plasma energy is 4.65 eV (4.0 across c and 5.8 along c). The plasmon is given for light polarised along c, where the crystal conducts best. That polarisation's ε₁ first rises through zero at 3.30 eV, but with an ε₂ of 6.9 that is too damped to count as a plasmon. The lowest zero that is sharp, or has little loss, is the plasmon at 8.09 eV.", "Up to 8 eV, the mean ε₂ of the transitions between bands has local peaks of 29 at 1.4 eV and 9.0 at 6.0 eV. For light polarised along c, the ε₂ of the transitions between bands is already over 1 at 0.3 eV, the lowest energy that is looked at, so no onset is given. A clear window, in which it stays under 1 just above the plasmon, is looked for only where the plasmon lies under 5 eV.", "At 633 nm, depending on the polarisation, it reflects 55% across c and 62% along c, a contrast of 6 points by the unrounded values.", "The absorption of a small sphere of it in water has no strong, clear peak between 0.5 and 5 eV. The sphere's plasmon needs ε₁ near −3.5 and a small ε₂.", "From 0.78 eV to 1.51 eV, ε₁ is negative for one polarisation and positive for another, and that is the widest of several such stretches. But to count as hyperbolic it has to be larger in size than ε₂ in both, and no such range is 0.05 eV wide. Within that stretch it comes nearest at 0.85 eV, where ε is 5.7 + 14i across c and −12 + 28i along c."]}, "run_times": {"this_property": ["r²SCAN single point with independent-particle optics (5 atoms, 504 k-points, 252-point k-mesh for the optics, 94 bands, k·p interpolation between the k-points): 39 s on 4 vCPUs (AMD EPYC)."]}}